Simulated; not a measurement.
{"formula": "VRh4Pt4", "space_group": "I4/mmm", "property": "electric field gradients and quadrupole couplings", "method": {"name": "r²SCAN", "program": "dft", "known_error": "These runs use's own PAW data, which differ from the ground state's."}, "notes": ["The gradients are for atoms at rest. Vzz is the tensor's principal value of largest size. A coupling is the size of eQVzz/h, for the isotope's tabulated quadrupole moment Q (Stone, IAEA, INDC(NDS)-0833, 2021).", "Spin–orbit coupling is left out, which can move the gradients at and beside Pt. In our tests it moved some heavy elements' by next to nothing, and Bi's in Bi₂Se₃ by over half.", "We haven't compared a gradient at Pt with measurement, so the known error doesn't cover it."], "caution": "Some of these results are doubtful; see the notes after them.", "structure": {"cell": {"a": 8.196, "c": 3.821}, "sites": [["V", "2a", 0, 0, 0], ["Rh", "8h", 0.3412, 0.3412, 0], ["Pt", "8i", 0.325, 0, 0]], "relaxed_in": "r²SCAN", "starting_structure": "a calculated one, made by putting other elements into a structure from the Materials Project or the Crystallography Open Database and relaxing it with the learned potential PET-OMat"}, "values": {"sites": {"V": {"Vzz_1e21_V_per_m2": -0.04, "asymmetry": 0.0, "isotope": "51V", "quadrupole_coupling_size_MHz": 0.052, "highest_NQR_line_MHz": 0.011}, "Rh": {"Vzz_1e21_V_per_m2": 1.03, "asymmetry": 0.3}, "Pt": {"Vzz_1e21_V_per_m2": -2.14, "asymmetry": 0.03, "Vzz_axis": "along c"}}}, "ground_state": {"method": "r²SCAN", "program": "dft", "energy_above_hull_meV_per_atom": 0, "magnetic_order": "none"}, "notes_on_the_results": {"notes": ["At Pt, a coarser mesh of k-points changes the gradient by 10%.", "By Löwdin's projections in the DFT code, Pt's d orbitals hold 8.89 electrons, and dxy + dx²−y² − (dxz + dyz)/2 − dz² is +0.02, with z along the axis of Vzz. These counts move charge from anions to cations, so they compare only between sites with like neighbours, and to about 0.03 electron. A positive imbalance makes Vzz more positive, but uneven p orbitals, which aren't counted, often outweigh it.", "The gradient at Pt is what is left of large parts that cancel.", "At V and Rh, a coarser mesh of k-points may change the gradient by up to a quarter, or by 0.04 × 10²¹ V/m² where it is small."]}, "run_times": {"this_property": ["r²SCAN single point with electric field gradients (9 atoms, 3,000 k-points): 75 s on 4 vCPUs (Intel Xeon).", "r²SCAN single point with electric field gradients on a coarser k-mesh as a check (9 atoms, 1,536 k-points): 61 s on 4 vCPUs (Intel Xeon).", "r²SCAN single point (9 atoms, 648 k-points): 28 s on 4 vCPUs (AMD EPYC).", "Together these used 11 vCPU-minutes."]}}